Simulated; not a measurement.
{"formula": "AuSn2Se", "space_group": "R-3m", "property": "Bader charges", "method": {"name": "r²SCAN+rVV10, with Bader's analysis of the density", "program": "our DFT code", "known_error": "In our tests on over 100 crystals, our DFT code's and VASP's mean charges of an element differed by 0.01 e in the median, and by about 0.3 e at most, in perchlorates, where our DFT code's match a calculation with all the electrons."}, "notes": ["A Bader charge is not an oxidation state: in a salt it's usually smaller, and in an alloy it also counts how the atoms share the space.", "Our own script averages the atoms' charges, and gives any maximum of the density on a bond between two like atoms of a non-metal or metalloid to those atoms.", "Electrons between the atoms, as in an electride, count as an atom's unless the density has a maximum there.", "The values leave out spin–orbit coupling."], "values": {"mean_charges_e": {"Au": -0.87, "Sn": 0.84, "Se": -0.81}, "mean_basin_volumes_Å3": {"Au": 26.0, "Sn": 21.1, "Se": 27.1}}, "structure": {"cell": {"a": 3.92, "c": 21.503}, "sites": [["Au", "3a", 0, 0, 0], ["Sn", "6c", 0, 0, 0.2547], ["Se", "3b", 0, 0, 0.5]], "relaxed_in": "r²SCAN+rVV10", "starting_structure": "a calculated one from the Alexandria database"}, "ground_state": {"method": "r²SCAN+rVV10", "program": "our DFT code", "energy_above_hull_meV_per_atom": 69, "magnetic_order": "none"}, "run_times": {"this_property": ["Our DFT code, r²SCAN+rVV10 single point with Bader charges (4 atoms, 2,704 k-points): 26 s on 4 vCPUs (AMD EPYC)."]}}